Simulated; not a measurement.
{"formula": "Ge", "space_group": "Fd-3m", "property": "phonon spectrum", "method": {"name": "harmonic phonons by finite displacements in r²SCAN", "program": "The DFT code for the forces and phonopy 4.13 for the interpolation, with our own scripts for the force constants and sums", "known_error": "In our tests of r²SCAN on insulators without moments, the highest optical frequency at Γ, without any longitudinal shift, was typically 1.3% from the measured one (91 crystals) and the entropy at 298 K 1.2% (62), with nine in ten within about 6 and 4%, but one soft polar mode was 30% too low."}, "notes": ["The force constants are from frozen waves at 8 distinct wavevectors, on a superlattice that is at least 16 Å across.", "The sums over the modes are given whether or not the crystal survives to each temperature, and leave out anharmonicity and thermal expansion.", "An instability between the calculated wavevectors could be missed, as could a weak one to a uniform strain.", "The Debye temperature is that of a Debye spectrum with the same mean frequency, and can lie far from the usual one, which rests on the sound waves.", "The dispersion's lines are in the reciprocal axes of the conventional cell, and run from Γ up to the wave that doubles the primitive cell. A point with * is interpolated, which is least sure for the lowest branches, and can make a real mode imaginary."], "caution": "The crystal's structure or ground state is in some doubt; see the notes after the results.", "values": {"has_imaginary_modes": false, "highest_frequency_cm-1": 297, "optical_frequencies_at_gamma_cm-1": [297, 297, 297], "frequencies_at_zone_boundary_cm-1": {"L": [64, 64, 223, 237, 282, 282], "X": [83, 83, 238, 238, 266, 266]}, "dispersion_cm-1": {"(ζ, 0, 0)": {"ζ = 0": [0, 0, 0, 297, 297, 297], "ζ = 1/4*": [43, 43, 72, 289, 289, 295], "ζ = 1/2": [74, 74, 138, 272, 272, 286], "ζ = 3/4*": [83, 83, 194, 265, 265, 267], "ζ = 1": [83, 83, 238, 238, 266, 266]}, "(ζ, ζ, 0)": {"ζ = 0": [0, 0, 0, 297, 297, 297], "ζ = 1/4*": [47, 66, 101, 286, 286, 288], "ζ = 1/2": [79, 111, 163, 240, 273, 282], "ζ = 3/4*": [90, 113, 208, 214, 266, 277], "ζ = 1": [83, 83, 238, 238, 266, 266]}, "(ζ, ζ, ζ)": {"ζ = 0": [0, 0, 0, 297, 297, 297], "ζ = 1/8*": [33, 33, 69, 293, 293, 293], "ζ = 1/4": [55, 55, 134, 281, 285, 285], "ζ = 3/8*": [63, 63, 189, 260, 282, 282], "ζ = 1/2": [64, 64, 223, 237, 282, 282]}}, "density_of_states": {"bin_width_cm-1": 20, "percent_of_modes": [0, 1, 2, 9, 14, 9, 1, 2, 3, 7, 5, 6, 5, 26, 12]}, "mean_frequency_cm-1": 191, "debye_temperature_of_the_mean_frequency_K": 366, "widest_gap_cm-1": 0, "zero_point_energy_meV_per_atom": 35.5, "vibrational_free_energy_meV_per_atom": {"50 K": 35, "100 K": 32, "200 K": 14, "298 K": -13, "600 K": -139, "1000 K": -366}, "vibrational_entropy_J_per_K_mol_atoms": {"50 K": 3.2, "100 K": 10.0, "200 K": 22.4, "298 K": 31.2, "600 K": 47.9, "1000 K": 60.5}, "isochoric_heat_capacity_J_per_K_mol_atoms": {"50 K": 6.3, "100 K": 14.0, "200 K": 21.0, "298 K": 23.0, "600 K": 24.4, "1000 K": 24.8}, "isochoric_specific_heat_at_298_K_J_per_g_K": 0.317, "mean_on_site_force_constant_N_per_m": {"Ge": 186}, "rms_displacement_along_one_axis_at_298_K_Å": {"Ge": 0.085}, "rms_displacement_along_one_axis_at_0_K_Å": {"Ge": 0.04}}, "measured": ["The measured heat capacity is 23.22 J/(K·mol of atoms), at 298 K (assessed by Robie and Hemingway, U.S. Geological Survey Bulletin 2131, 1995).", "The measured standard entropy is 31.09 J/(K·mol of atoms), at 298 K (assessed by Robie and Hemingway, U.S. Geological Survey Bulletin 2131, 1995).", "The measured highest Raman-active phonon that isn't an LO mode is 300 cm⁻¹, at room temperature, by Raman spectroscopy, on intrinsic Ge (Prucnal et al., Materials, 2020).", "A measured heat capacity is at constant pressure, and so tends to lie above one at constant volume. It also includes any share of the spins and of the conduction electrons.", "A measured entropy includes any share of the spins and of the conduction electrons, and what expansion adds, which a value at a fixed volume leaves out.", "A measured frequency includes anharmonicity, which a harmonic one leaves out, and a mode that the measurement doesn't see can lie higher.", "Measured: Debye temperature 370 K (diamond structure, approximate value).", "Measured: Debye temperature 374 K (pure).", "Measured: Debye temperature 366 K.", "Measured: heat capacity 23.3 J/(mol K) (298.15 K, evaluated compilation).", "Measured: heat capacity 23.4 J/(mol K) (293 K, listed as c_v).", "Measured: heat capacity 23.4 J/(K·mol of atoms) (293 K, listed as c_v).", "Measured: highest zone-centre phonon 300.7 cm⁻¹ (diamond, single crystal, 298 K, Raman scattering).", "Measured: highest zone-centre phonon 301 cm⁻¹ (Raman spectroscopy).", "Measured: standard entropy 31.1 J/(mol K) (298.15 K, evaluated compilation).", "Measured: standard entropy 7.432 cal/(mol K) (diamond cubic, 298.15 K)."], "structure": {"origin_choice": 2, "cell": {"a": 5.673}, "sites": [["Ge", "8a", 0.125, 0.125, 0.125]], "relaxed_in": "r²SCAN", "starting_structure": "a measured one from the Crystallography Open Database"}, "ground_state": {"method": "r²SCAN", "program": "dft", "energy_above_hull_meV_per_atom": 0, "magnetic_order": "none"}, "notes_on_the_results": {"notes": ["The zone's boundary is listed only where a wave doubles the cell. The softest mode there moves the atoms mostly across the wavevector.", "The spectrum has no gap wider than 6 cm⁻¹.", "The remaining notes are on the crystal's structure and ground state.", "In r²SCAN, a gap as narrow as this crystal's is often half the real one, or less."]}, "run_times": {"this_property": ["r²SCAN single point, 5 runs: from 1 s (2 atoms, 12×12×12 k-mesh) to 26 s (4 atoms, 864 k-points) on 4 vCPUs (AMD EPYC), summing to 65 s.", "r²SCAN single point, 6 runs (8 atoms, 432 k-points): 12 to 16 s each on 16 vCPUs (AMD EPYC), summing to 84 s.", "phonopy, phonon spectrum and thermal properties from given force constants (2 atoms): 2 s on 4 vCPUs (AMD EPYC).", "phonopy, phonon density of states from given force constants (2 atoms): 2 s on 4 vCPUs (AMD EPYC).", "phonopy, phonon dispersion from given force constants (2 atoms): 2 s on 4 vCPUs (AMD EPYC).", "Together these used 27 vCPU-minutes."]}}